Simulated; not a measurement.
{"material": "Sb(0001) on TaSi₂(10−11) (C40 structure)", "family": "metal films on silicides and a germanide", "design": {"metal": "Sb(0001)", "substrate": "TaSi2(10-11)"}, "interface": "Sb(0001) on TaSi₂(10−11) (C40 structure)", "metal_structure": "α-arsenic", "model": "A clean film on a clean face, at 0 K. It is strained to a common cell with at least six of its atoms to a layer, and never to a smaller one or a multiple of that, even where the two lattices match, so it usually meets the face at many different sites. The work of adhesion is the work to part them, or twice the metal's surface energy if that is less. The contact angle follows from it by the Young–Dupré equation.", "method": "r²SCAN+rVV10 with PAW at 450 eV, in the DFT code. The learned potential PET-MAD searched for the face's reconstruction and the film's placing, and DFT relaxed the lowest that it found, with the ceramic's lower half held and the film's outer layers rigid. There is no dipole correction. Each material's crystal and surface energy, and an insulator's band edges, were calculated once beforehand, and aren't among this design's timed runs.", "check_against_measurements": {"summary": "No measurement of wetting was found for these crystals, so the values are unchecked. On insulating oxides and halides, the same method's changes were 0.73 J/m² off, against 0.84 for predicting none.", "properties": {}}, "known_limit": "The work to part is the strained film's, while the metal's surface energy is the unstrained one. The contact angle, the cap on the work of adhesion and any interface energy therefore mix the two, and may be biased where the strain changes the film's area by over 5%, as it does in this cell. The size of that bias wasn't calculated.", "caution": "Some of these results are doubtful; see the notes after them.", "work_of_adhesion_J_per_m2": 0.6, "work_to_part_J_per_m2": 1.09, "work_to_part_before_sides_relax_J_per_m2": 1.52, "work_to_part_by_PET_MAD_J_per_m2": 0.81, "given_back_as_sides_relax_J_per_m2": {"film": 0.36, "ceramic": 0.07}, "contact_angle_degrees": 0, "metal_surface_energy_J_per_m2": 0.3, "ceramic_surface_energy_mean_of_both_faces_J_per_m2": 2.44, "first_layer_above_highest_ceramic_atom_angstrom": 1.85, "first_layer_to_nearest_ceramic_atom": {"Sb–Si": {"least_angstrom": 2.59, "mean_angstrom": 2.95, "film_atoms": 10, "film_atoms_near_the_least": 6, "near_means_within_angstrom": 0.35}, "Sb–Ta": {"least_angstrom": 2.8, "mean_angstrom": 3.04, "film_atoms": 10, "film_atoms_near_the_least": 7, "near_means_within_angstrom": 0.35}}, "in_the_top_angstrom_of_a_cell_of_the_bare_face": "2 Si and 1 Ta", "area_angstrom2": 147.7, "film_principal_strains": [-0.0235, -0.0675], "angle_as_laid_between_film_shortest_in_plane_bond_and_face_shortest_repeat_degrees": 10.8, "k_mesh": [3, 2, 1], "crystals": ["TaSi₂ is indexed in P6422, with a = 4.767 Å, c = 6.556 Å, as DFT relaxed it. It started from the Crystallography Open Database's entry 1532207, which PET-MAD relaxed first.", "Sb is indexed in R-3m, with a = 4.328 Å, c = 11.344 Å, as DFT relaxed it. It started from the Crystallography Open Database's entry 9009655, which PET-MAD relaxed first."], "structure_relaxed_by_PET_MAD": {"cell_angstrom": [[-6.704, -4.556, 0.0], [12.31, -13.668, 0.0], [0.0, 0.0, 32.396]], "elements": ["Si", "Si", "Si", "Si", "Si", "Si", "Si", "Si", "Si", "Si", "Si", "Si", "Si", "Si", "Si", "Si", "Ta", "Ta", "Ta", "Ta", "Ta", "Ta", "Ta", "Ta", "Ta", "Ta", "Ta", "Ta", "Si", "Si", "Si", "Si", "Si", "Si", "Si", "Si", "Si", "Si", "Si", "Si", "Si", "Si", "Si", "Si", "Si", "Si", "Si", "Si", "Si", "Si", "Si", "Si", "Ta", "Ta", "Ta", "Ta", "Ta", "Ta", "Ta", "Ta", "Ta", "Ta", "Ta", "Ta", "Si", "Si", "Si", "Si", "Si", "Si", "Si", "Si", "Si", "Si", "Si", "Si", "Si", "Si", "Si", "Si", "Si", "Si", "Si", "Si", "Si", "Si", "Si", "Si", "Ta", "Ta", "Ta", "Ta", "Ta", "Ta", "Ta", "Ta", "Ta", "Ta", "Ta", "Ta", "Si", "Si", "Si", "Si", "Si", "Si", "Si", "Si", "Sb", "Sb", "Sb", "Sb", "Sb", "Sb", "Sb", "Sb", "Sb", "Sb", "Sb", "Sb", "Sb", "Sb", "Sb", "Sb", "Sb", "Sb", "Sb", "Sb", "Sb", "Sb", "Sb", "Sb", "Sb", "Sb", "Sb", "Sb", "Sb", "Sb", "Sb", "Sb", "Sb", "Sb", "Sb", "Sb", "Sb", "Sb", "Sb", "Sb", "Sb", "Sb", "Sb", "Sb", "Sb", "Sb", "Sb", "Sb", "Sb", "Sb", "Sb", "Sb", "Sb", "Sb", "Sb", "Sb", "Sb", "Sb", "Sb", "Sb"], "positions_angstrom": [[3.045, -12.734, 5.619], [1.643, -8.178, 5.619], [0.242, -3.622, 5.619], [11.15, -12.734, 5.619], [7.813, -9.521, 5.5], [-0.292, -9.521, 5.5], [-1.694, -4.965, 5.5], [9.214, -14.077, 5.5], [4.478, -8.515, 6.242], [3.077, -3.959, 6.242], [-5.029, -3.959, 6.242], [5.88, -13.071, 6.242], [0.34, -11.23, 6.922], [-1.061, -6.675, 6.922], [-2.463, -2.119, 6.922], [8.446, -11.23, 6.922], [2.721, -10.358, 6.799], [1.32, -5.803, 6.799], [-0.082, -1.247, 6.799], [4.123, -14.914, 6.799], [4.559, -6.047, 7.307], [-3.546, -6.047, 7.307], [7.362, -15.158, 7.307], [5.961, -10.603, 7.307], [1.707, -13.167, 8.021], [0.306, -8.611, 8.021], [-1.096, -4.055, 8.021], [9.813, -13.167, 8.021], [2.788, -7.872, 7.916], [1.387, -3.316, 7.916], [5.591, -16.984, 7.916], [4.19, -12.428, 7.916], [5.867, -8.169, 8.404], [-2.238, -8.169, 8.404], [-3.64, -3.614, 8.404], [7.269, -12.725, 8.404], [2.72, -5.336, 9.058], [-5.385, -5.336, 9.058], [5.523, -14.448, 9.058], [4.122, -9.892, 9.058], [1.695, -10.609, 9.158], [0.293, -6.053, 9.158], [-1.108, -1.497, 9.158], [3.096, -15.164, 9.158], [-0.751, -10.197, 9.733], [-2.153, -5.642, 9.733], [8.756, -14.753, 9.733], [7.354, -10.197, 9.733], [3.107, -12.818, 10.234], [1.706, -8.262, 10.234], [0.304, -3.706, 10.234], [11.213, -12.818, 10.234], [4.174, -7.443, 10.262], [-3.931, -7.443, 10.262], [6.977, -16.555, 10.262], [5.576, -11.999, 10.262], [0.622, -12.28, 10.854], [-0.774, -7.724, 10.846], [-2.168, -3.163, 10.85], [8.737, -12.272, 10.862], [3.071, -10.276, 11.435], [1.692, -5.709, 11.446], [0.296, -1.154, 11.447], [4.49, -14.82, 11.465], [4.182, -4.999, 11.459], [-3.919, -4.992, 11.437], [6.983, -14.097, 11.453], [5.573, -9.552, 11.442], [0.587, -9.787, 11.983], [-0.794, -5.222, 11.977], [10.125, -14.323, 11.981], [8.701, -9.775, 12.001], [5.505, -6.953, 12.549], [-2.577, -6.944, 12.522], [8.344, -16.033, 12.513], [6.91, -11.506, 12.54], [3.072, -7.704, 12.616], [1.689, -3.156, 12.609], [5.904, -16.814, 12.606], [4.467, -12.259, 12.61], [2.004, -11.846, 13.277], [0.632, -7.269, 13.258], [-0.736, -2.702, 13.295], [10.188, -11.809, 13.341], [3.103, -5.3, 13.848], [-4.964, -5.309, 13.82], [5.96, -14.397, 13.869], [4.442, -9.886, 13.727], [6.88, -9.07, 13.721], [-1.183, -9.053, 13.724], [-2.571, -4.481, 13.701], [8.346, -13.584, 13.703], [1.955, -9.347, 14.336], [0.601, -4.786, 14.363], [11.565, -13.892, 14.367], [3.471, -13.867, 14.394], [4.487, -7.384, 14.856], [-3.555, -7.352, 14.815], [7.413, -16.49, 14.795], [5.901, -11.857, 14.842], [0.17, -11.121, 14.879], [-1.204, -6.518, 14.8], [-2.582, -1.904, 14.8], [8.318, -11.014, 14.799], [3.299, -11.404, 15.399], [1.969, -6.863, 15.359], [0.699, -2.314, 15.348], [4.964, -16.005, 15.357], [12.999, -30.612, 17.272], [9.544, -24.626, 17.515], [10.422, -27.828, 16.682], [9.695, -32.697, 17.352], [4.836, -18.781, 17.189], [5.598, -22.848, 17.154], [6.301, -26.915, 17.099], [13.538, -26.111, 17.444], [1.344, -20.984, 17.505], [8.912, -20.426, 17.539], [12.127, -32.758, 19.034], [8.531, -27.012, 18.968], [9.045, -30.223, 19.22], [15.498, -30.502, 18.708], [3.936, -21.007, 18.727], [4.772, -25.04, 18.846], [11.943, -24.346, 19.081], [12.229, -28.324, 18.906], [7.143, -18.653, 19.02], [7.903, -22.69, 18.927], [14.538, -28.601, 21.605], [10.284, -22.678, 21.605], [10.735, -26.778, 21.605], [11.186, -30.879, 21.605], [6.03, -16.756, 21.605], [6.481, -20.856, 21.605], [6.932, -24.956, 21.605], [7.383, -29.056, 21.605], [2.678, -19.033, 21.605], [3.129, -23.134, 21.605], [13.571, -30.727, 23.115], [9.317, -24.804, 23.115], [9.768, -28.904, 23.115], [10.219, -33.005, 23.115], [5.063, -18.882, 23.115], [5.514, -22.982, 23.115], [5.965, -27.082, 23.115], [13.12, -26.626, 23.115], [1.711, -21.16, 23.115], [8.866, -20.704, 23.115], [12.604, -32.853, 25.386], [8.35, -26.93, 25.386], [8.801, -31.03, 25.386], [15.955, -30.575, 25.386], [4.096, -21.008, 25.386], [4.547, -25.108, 25.386], [11.702, -24.652, 25.386], [12.153, -28.753, 25.386], [7.448, -18.73, 25.386], [7.899, -22.83, 25.386], [14.538, -28.601, 26.896], [10.284, -22.678, 26.896], [10.735, -26.778, 26.896], [11.186, -30.879, 26.896], [6.03, -16.756, 26.896], [6.481, -20.856, 26.896], [6.932, -24.956, 26.896], [7.383, -29.056, 26.896], [2.678, -19.033, 26.896], [3.129, -23.134, 26.896]]}, "structure_relaxed_by_DFT": {"cell_angstrom": [[-6.704, -4.556, 0.0], [12.31, -13.668, 0.0], [0.0, 0.0, 32.396]], "elements": ["Si", "Si", "Si", "Si", "Si", "Si", "Si", "Si", "Si", "Si", "Si", "Si", "Si", "Si", "Si", "Si", "Ta", "Ta", "Ta", "Ta", "Ta", "Ta", "Ta", "Ta", "Ta", "Ta", "Ta", "Ta", "Si", "Si", "Si", "Si", "Si", "Si", "Si", "Si", "Si", "Si", "Si", "Si", "Si", "Si", "Si", "Si", "Si", "Si", "Si", "Si", "Si", "Si", "Si", "Si", "Ta", "Ta", "Ta", "Ta", "Ta", "Ta", "Ta", "Ta", "Ta", "Ta", "Ta", "Ta", "Si", "Si", "Si", "Si", "Si", "Si", "Si", "Si", "Si", "Si", "Si", "Si", "Si", "Si", "Si", "Si", "Si", "Si", "Si", "Si", "Si", "Si", "Si", "Si", "Ta", "Ta", "Ta", "Ta", "Ta", "Ta", "Ta", "Ta", "Ta", "Ta", "Ta", "Ta", "Si", "Si", "Si", "Si", "Si", "Si", "Si", "Si", "Sb", "Sb", "Sb", "Sb", "Sb", "Sb", "Sb", "Sb", "Sb", "Sb", "Sb", "Sb", "Sb", "Sb", "Sb", "Sb", "Sb", "Sb", "Sb", "Sb", "Sb", "Sb", "Sb", "Sb", "Sb", "Sb", "Sb", "Sb", "Sb", "Sb", "Sb", "Sb", "Sb", "Sb", "Sb", "Sb", "Sb", "Sb", "Sb", "Sb", "Sb", "Sb", "Sb", "Sb", "Sb", "Sb", "Sb", "Sb", "Sb", "Sb", "Sb", "Sb", "Sb", "Sb", "Sb", "Sb", "Sb", "Sb", "Sb", "Sb"], "positions_angstrom": [[3.045, -12.734, 5.619], [1.643, -8.178, 5.619], [0.242, -3.622, 5.619], [11.15, -12.734, 5.619], [7.813, -9.521, 5.5], [-0.292, -9.521, 5.5], [-1.694, -4.965, 5.5], [9.214, -14.077, 5.5], [4.478, -8.515, 6.242], [3.077, -3.959, 6.242], [-5.029, -3.959, 6.242], [5.88, -13.071, 6.242], [0.34, -11.23, 6.922], [-1.061, -6.675, 6.922], [-2.463, -2.119, 6.922], [8.446, -11.23, 6.922], [2.721, -10.358, 6.799], [1.32, -5.803, 6.799], [-0.082, -1.247, 6.799], [4.123, -14.914, 6.799], [4.559, -6.047, 7.307], [-3.546, -6.047, 7.307], [7.362, -15.158, 7.307], [5.961, -10.603, 7.307], [1.707, -13.167, 8.021], [0.306, -8.611, 8.021], [-1.096, -4.055, 8.021], [9.813, -13.167, 8.021], [2.788, -7.872, 7.916], [1.387, -3.316, 7.916], [5.591, -16.984, 7.916], [4.19, -12.428, 7.916], [5.867, -8.169, 8.404], [-2.238, -8.169, 8.404], [-3.64, -3.614, 8.404], [7.269, -12.725, 8.404], [2.72, -5.336, 9.058], [-5.385, -5.336, 9.058], [5.523, -14.448, 9.058], [4.122, -9.892, 9.058], [1.695, -10.609, 9.158], [0.293, -6.053, 9.158], [-1.108, -1.497, 9.158], [3.096, -15.164, 9.158], [-0.751, -10.197, 9.733], [-2.153, -5.642, 9.733], [8.756, -14.753, 9.733], [7.354, -10.197, 9.733], [3.107, -12.818, 10.234], [1.706, -8.262, 10.234], [0.304, -3.706, 10.234], [11.213, -12.818, 10.234], [4.174, -7.443, 10.262], [-3.931, -7.443, 10.262], [6.977, -16.555, 10.262], [5.576, -11.999, 10.262], [0.63, -12.273, 10.863], [-0.769, -7.719, 10.848], [-2.163, -3.16, 10.854], [8.745, -12.27, 10.866], [3.087, -10.274, 11.464], [1.697, -5.71, 11.48], [0.303, -1.153, 11.481], [4.499, -14.817, 11.5], [4.194, -4.993, 11.486], [-3.906, -4.99, 11.469], [6.999, -14.095, 11.48], [5.593, -9.541, 11.446], [0.584, -9.773, 11.972], [-0.803, -5.225, 11.963], [10.116, -14.329, 11.97], [8.7, -9.782, 11.985], [5.526, -6.939, 12.55], [-2.568, -6.938, 12.523], [8.351, -16.034, 12.51], [6.941, -11.495, 12.543], [3.092, -7.704, 12.623], [1.706, -3.159, 12.625], [5.921, -16.822, 12.636], [4.503, -12.272, 12.623], [2.041, -11.858, 13.294], [0.652, -7.295, 13.288], [-0.714, -2.721, 13.33], [10.2, -11.828, 13.366], [3.124, -5.314, 13.886], [-4.948, -5.327, 13.859], [5.974, -14.427, 13.926], [4.498, -9.879, 13.688], [6.918, -9.055, 13.751], [-1.152, -9.059, 13.747], [-2.545, -4.482, 13.709], [8.369, -13.59, 13.718], [2.03, -9.343, 14.315], [0.617, -4.795, 14.326], [11.578, -13.901, 14.382], [3.475, -13.872, 14.355], [4.478, -7.408, 14.866], [-3.561, -7.371, 14.842], [7.432, -16.508, 14.821], [5.972, -11.891, 14.863], [0.195, -11.109, 14.881], [-1.189, -6.554, 14.78], [-2.559, -1.942, 14.797], [8.372, -11.038, 14.838], [3.436, -11.427, 15.298], [1.922, -6.871, 15.398], [0.686, -2.317, 15.41], [4.97, -16.019, 15.413], [12.843, -30.463, 17.526], [9.496, -24.686, 17.54], [10.814, -27.833, 16.509], [9.648, -32.837, 17.378], [4.75, -18.726, 17.239], [5.541, -22.672, 17.159], [5.997, -26.708, 17.08], [13.858, -25.83, 17.108], [1.237, -20.82, 17.578], [8.812, -20.312, 17.542], [11.958, -32.671, 19.174], [8.099, -26.655, 19.142], [9.337, -29.184, 18.776], [15.397, -30.547, 18.809], [3.82, -20.9, 18.798], [4.619, -24.825, 18.898], [11.942, -24.471, 19.005], [12.425, -27.826, 18.876], [7.052, -18.549, 19.038], [7.857, -22.633, 18.884], [14.305, -28.5, 21.628], [10.051, -22.577, 21.628], [10.502, -26.678, 21.628], [10.953, -30.778, 21.628], [5.798, -16.655, 21.628], [6.248, -20.755, 21.628], [6.699, -24.855, 21.628], [7.15, -28.956, 21.628], [2.446, -18.933, 21.628], [2.896, -23.033, 21.628], [13.338, -30.626, 23.138], [9.084, -24.703, 23.138], [9.535, -28.804, 23.138], [9.986, -32.904, 23.138], [4.83, -18.781, 23.138], [5.281, -22.881, 23.138], [5.732, -26.981, 23.138], [12.887, -26.526, 23.138], [1.479, -21.059, 23.138], [8.633, -20.603, 23.138], [12.371, -32.752, 25.409], [8.117, -26.83, 25.409], [8.568, -30.93, 25.409], [15.723, -30.474, 25.409], [3.864, -20.907, 25.409], [4.314, -25.007, 25.409], [11.469, -24.552, 25.409], [11.92, -28.652, 25.409], [7.215, -18.629, 25.409], [7.666, -22.729, 25.409], [14.305, -28.5, 26.92], [10.051, -22.577, 26.92], [10.502, -26.678, 26.92], [10.953, -30.778, 26.92], [5.798, -16.655, 26.92], [6.248, -20.755, 26.92], [6.699, -24.855, 26.92], [7.15, -28.956, 26.92], [2.446, -18.933, 26.92], [2.896, -23.033, 26.92]]}, "work_of_adhesion_is_capped": "The calculated work to part is larger than the metal's own work of cohesion, so the work of adhesion is the latter. The work to part is the interface's, and a margin of under about 0.1 J/m² doesn't settle which would break first.", "notes_on_the_results": {"warnings": ["The first layer's atoms have moved sideways against one another by 0.6 Å in rms, so that layer has turned or rearranged under the rest of the film, and the results are for that structure. In PET-MAD this placing takes 0.81 J/m² to part, against a median of 0.85 for all 16.", "Relaxed from where they part, the two sides would give 1.21 J/m². The work to part is less, since a side lies lower when it's relaxed as it was first made."]}, "run_times": ["search of a film's placings with PET-MAD (168 atoms): 146 s on 16 vCPUs (Intel Xeon).", "r²SCAN+rVV10 relaxation of a slab, 5 runs (60 to 168 atoms): 87 to 2,577 s each on 16 vCPUs (AMD EPYC, Intel Xeon)."]}